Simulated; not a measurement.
{"formula": "PtS2", "space_group": "P-3m1", "property": "point defect", "of": {"defect": "Se on S's site"}, "method": {"name": "HSE06 supercell at one k-point, with the atoms held where r²SCAN+rVV10 left them after a search in PBEsol, and corrected for its size", "program": "VASP 6.6.1, with our DFT code for the band gap and the permittivities, and pydefect 0.10.1 for the correction"}, "notes": ["Charges from +2 to −2 were calculated, in a supercell of 54 atoms whose images lie 10.7 Å apart. There, at one mean-value k-point, away from Γ, VASP relaxed 14 defect structures with PBEsol, and then, with r²SCAN+rVV10, the best at each charge that the defect held. A relaxation stops, often at its first step in the second functional, once it is predicted to gain under 4 meV more in the first or 8 meV in the second, and that gain is counted. One that runs out of steps may have up to 50 meV left. The size correction (after Kumagai and Oba) uses a static permittivity of 9.8 to 19.3 by axis.", "An electron that might trap itself beside it wasn't sought. Only the nearest neighbours are listed, so longer bonds may be left out."], "caution": "The crystal's structure or ground state is in some doubt; see the notes after the results.", "values": {"host_band_gap_eV": 1.22, "stable_charges": [0], "transition_levels": []}, "structure": {"cell": {"a": 3.552, "c": 5.128}, "sites": [["Pt", "1a", 0, 0, 0], ["S", "2d", "1/3", "2/3", 0.2391]], "relaxed_in": "r²SCAN+rVV10", "starting_structure": "a calculated one from the Open Quantum Materials Database"}, "ground_state": {"method": "r²SCAN+rVV10", "program": "our DFT code", "energy_above_hull_meV_per_atom": 0, "magnetic_order": "none"}, "notes_on_the_results": {"notes": ["VASP then ran HSE06 on one of the defect's structures and on the perfect cell, with the atoms held. Those are the states that were stable in r²SCAN or might become so, and the hybrid hasn't tested any other charge. The valence-band top is the perfect cell's highest level, moved by r²SCAN's step from its k-point to the true top, and the gap of 1.2 eV is HSE06's by our DFT code. These values leave out spin–orbit coupling, which widens the ground state's gap by 0.05 eV.", "The defect is neutral at every Fermi level, with no level found in the gap. No positive state was found to be stable in the gap. No negative state was found to be stable in the gap.", "Counting from the valence-band top, the study from r²SCAN+rVV10's energies, in the same gap, has no level in the gap.", "At a charge of 0, it has 3 Pt at 2.50 Å, where S had 3 Pt at 2.39 Å.", "The remaining notes are on the crystal's structure and ground state.", "The crystal's relaxation began in space group C2/m with 3 atoms in the primitive cell, and ended within 0.03 Å of the higher symmetry of space group P-3m1.", "At its size, the gap in r²SCAN+rVV10 is typically 20 to 40% too narrow, by our tests, and can be under half the real one."], "on_the_method": {"known_error": "This sort of defect wasn't checked systematically, but donors' levels deeper than 0.1 eV were 0.3 eV from measured ones on average, and anion vacancies' 0.5 eV."}}, "run_times": {"this_property": ["Our DFT code, r²SCAN single point, 2 runs (3 atoms): 4 s (240 k-points) and 8 s (864 k-points) on 4 vCPUs.", "Our DFT code, r²SCAN single point with band energies, 3 runs (3 atoms, 450 k-points): from 4 s (bands at 47 k-points) to 7 s (bands at 232 k-points) on 4 vCPUs, summing to 15 s.", "Our DFT code, HSE06 single point with band energies (3 atoms, 288 k-points, bands at 3 k-points): 12 s on 16 vCPUs (AMD EPYC).", "Our DFT code, HSE06 single point (3 atoms, 288 k-points): 9 s on 16 vCPUs (Intel Xeon).", "Our DFT code, r²SCAN single point with band energies (3 atoms, 384 k-points, bands at 4 k-points): 4 s on 4 vCPUs (Intel Xeon).", "Our DFT code, r²SCAN DFPT Γ-point phonons, permittivity and Born charges with their ground state (3 atoms, 450 k-points, 1,323-point k-mesh for the density and further k-points of its own for the field's response): 48 s on 4 vCPUs (Intel Xeon).", "pydefect, finite-size charge corrections, 11 runs: 2 to 3 s each on 4 vCPUs (Intel Xeon), summing to 25 s.", "Its runs, timed or not, include those on the perfect crystal, and the semilocal search for the defect's structures."]}}